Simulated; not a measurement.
{"material": "amorphous Zr₂Al₂O₇", "defect": "B in place of Al", "method": "These results are calculated by density functional theory, in the hybrid HSE06 unless a key names another functional. The film is modelled by 6 periodic cells, with no surface, which were chosen from 8 for a low energy and a wide gap. First the learned potential PET-MAD-S 1.6 quenched them from the melt at about 60 K/ps, with springs to keep hot anions from pairing. r²SCAN then aged each by keeping whichever of over 100 local disturbances lowered it, and r²SCAN+rVV10 relaxed it to zero stress. Plain r²SCAN then relaxed its atoms once more. Each site is a random Al atom of a cell. The film only relaxes about the defect, and isn't melted or annealed with it, so an impurity that was there during growth may be bonded otherwise. Our plane-wave PAW DFT code relaxed each charge at fixed volume and spin, first in r²SCAN (500 eV) from distorted starts and from the neighbouring charges' structures, and then in HSE06 (450 eV) from the best of those, at Γ. Spin–orbit coupling and zero-point motion are left out. Charged cells have Kumagai and Oba's correction, and vertical levels that of Gake et al., both in our own code, with the film's dielectric constants from perturbation theory in r²SCAN, at Γ in one to three of its cells.", "known_error": "In our tests, mostly on vacancies, H and main-group guests in oxides and nitrides, a site's thermodynamic level in HSE06 moved by 0.05 eV in VASP at the same structures (root mean square), by 0.2 in a cell four times as large, and by 0.2 with 60% more starts, which moved a mean of six sites by 0.1. Most hardly moved, and a few by 1 eV or more. Those starts moved HSE06's vertical levels by 0.4 eV, and formation energies in both HSE06 and r²SCAN by 0.2, apart from two sites in Si₃N₄. Where we compared them, HSE06's gaps of such cells lay from about 1.5 eV under measured ones (SiO₂ and AlN) to about 1 over (Nb₂O₅), so whether a level near an edge is in a real film's gap isn't settled.", "check_against_measurements": "In HSE06, eleven vertical levels in amorphous oxides were 0.9 eV from measured absorption, photoemission and detrapping energies (root mean square), which misses our bar of 0.6, though an absorption also has the attraction that these leave out. The error in a change was 1.2 eV, against 2.1 for predicting none. HSE06's thermodynamic levels in two silicate glasses failed against redox potentials in melts: under 80% of pairs were in order, and changes were worse than predicting none. A melt compensates each charge and these cells don't, and the errors follow the defect's charge, by about 1 eV for each unit.", "definitions": "A level is the Fermi level at which two relaxed charges are equal in energy, whatever barrier lies between them. A vertical level keeps the atoms of its first charge, and has no attraction between electron and hole. Each method's edges are its own highest filled and lowest empty levels of the same cell with nothing added. They can be tail states, and they and the film's own traps can lie on the miscoordinated atoms that a fast quench leaves. U is the level at which a charge gains an electron less that at which it loses one. It is given only at sites where every carrier is on or beside the defect, and the spin on the B changes in both steps with no bond between anions made or broken, so its mean needn't be the difference of the mean levels. A carrier counts as spread if under about half of it lies in a sphere of 15 atoms' volume. So small a cell can't hold a shallow, hydrogen-like state. A state with no unpaired electron is spin-restricted. Each method has its own state of each charge, which is the lowest that it found, except that one with a spread carrier has to be 0.7 eV lower to count, and one with a carrier trapped elsewhere 0.5 eV. Charges that weren't tried can be lower, as the film itself can trap further carriers. A bond is any contact within 0.45 Å of the covalent radii's sum that no third atom bridges at over 80°. Formation energies have the Fermi level at the method's own valence edge, and exchange atoms with α-rhombohedral B and fcc Al. They leave out what the glass itself gained, where undoing the defect shows a gain. If the B held all the change, its formal valence would be the charge plus 3.", "charges_tried": ["+1", "0", "−1"], "sites": 6, "levels": [{"charges": "+1/0", "above_valence_edge_in_hse06_ev": {"mean": 1.02, "standard_deviation": 0.33, "sites": 6}, "below_conduction_edge_in_hse06_ev": {"mean": 4.25, "standard_deviation": 0.3, "sites": 6}, "above_valence_edge_by_site_in_hse06_ev": [1.69, 0.77, 0.94, 0.95, 0.86, 0.94], "above_valence_edge_where_all_carriers_are_on_or_beside_the_defect_in_hse06_ev": {"mean": 1.69, "sites": 1}, "above_valence_edge_in_r2scan_ev": {"mean": 0.3, "standard_deviation": 0.33, "sites": 6}, "notes_on_hse06": ["At 5 of the 6 sites a carrier lies mainly on the film's atoms beyond the defect's first neighbours at charge +1, in a trap that the film has anyway or that the defect made.", "At 1 of the 6 sites the spin changes on the atoms beside the B, and hardly on the B itself."]}, {"charges": "0/−1", "above_valence_edge_in_hse06_ev": {"mean": 4.66, "standard_deviation": 0.18, "sites": 6}, "below_conduction_edge_in_hse06_ev": {"mean": 0.62, "standard_deviation": 0.06, "sites": 6}, "above_valence_edge_by_site_in_hse06_ev": [4.84, 4.79, 4.5, 4.61, 4.4, 4.79], "above_valence_edge_in_r2scan_ev": {"mean": 3.81, "standard_deviation": 0.15, "sites": 6}, "notes_on_hse06": ["At all 6 sites a carrier lies mainly on the film's atoms beyond the defect's first neighbours at charge −1, in a trap that the film has anyway or that the defect made."]}], "vertical_levels": [{"from_charge": "+1", "to_charge": "0", "above_valence_edge_in_hse06_ev": {"mean": 3.53, "sites": 1}, "below_conduction_edge_in_hse06_ev": {"mean": 2.02, "sites": 1}, "above_valence_edge_by_site_in_hse06_ev": [3.53, null, null, null, null, null], "notes_on_hse06": ["At 5 of the 6 sites there is no value, as a carrier lay away from the defect, the orbital nearest the gap wasn't the defect's, the changed state wasn't found on it, or a calculation failed. The mean leaves such sites out."]}], "states_in_hse06": [{"charge": "+1", "sites_by_where_its_carriers_lie": {"some trapped elsewhere in the film": 5, "on or beside the defect": 1}, "sites_where_it_is_the_lowest_of_the_charges_tried_somewhere_in_the_gap": 6, "sites_by_unpaired_electrons": {"1": 6}, "sites_by_element_with_most_spin": {"O": 6}, "the_guests_spin_and_bonds_are_of": "the 1 of these sites with no carrier elsewhere", "spin_on_the_added_B_where_the_state_has_unpaired_electrons": {"mean": 0.0, "sites": 1}, "bonds_of_the_added_B": {"O": {"mean_number": 4.0, "mean_length_angstrom": 1.48}}, "formation_energy_in_r2scan_ev": {"mean": 1.91, "standard_deviation": 0.47, "sites": 6}}, {"charge": "0", "sites_where_it_is_the_lowest_of_the_charges_tried_somewhere_in_the_gap": 6, "sites_by_unpaired_electrons": {"0": 6}, "bonds_of_the_added_B": {"O": {"mean_number": 3.0, "mean_length_angstrom": 1.39}}, "formation_energy_in_r2scan_ev": {"mean": 2.21, "standard_deviation": 0.6, "sites": 6}}, {"charge": "−1", "sites_by_where_its_carriers_lie": {"some trapped elsewhere in the film": 6}, "sites_where_it_is_the_lowest_of_the_charges_tried_somewhere_in_the_gap": 6, "sites_by_unpaired_electrons": {"1": 6}, "sites_by_element_with_most_spin": {"Zr": 6}, "spin_on_the_added_B_where_the_state_has_unpaired_electrons": {"mean": 0.0, "standard_deviation": 0.0, "sites": 6}, "bonds_of_the_added_B": {"O": {"mean_number": 3.0, "mean_length_angstrom": 1.39}}, "formation_energy_in_r2scan_ev": {"mean": 6.02, "standard_deviation": 0.59, "sites": 6}}], "film": {"cells": 6, "atoms_in_a_cell": {"Al": 20, "O": 70, "Zr": 20}, "atoms_of_all_its_cells_by_number_of_bonds_in_r2scan": {"Al": {"4": 47, "5": 56, "6": 17}, "O": {"2": 7, "3": 295, "4": 111, "5": 7}, "Zr": {"5": 6, "6": 38, "7": 58, "8": 18}}, "density_in_r2scan_rvv10_g_per_cm3": 4.6, "static_dielectric_constant_in_r2scan": 15.85, "electronic_dielectric_constant_in_r2scan": 3.96, "gap_in_hse06_ev": 5.27, "gap_in_r2scan_ev": 4.08, "cells_found_to_trap_one_hole_stably_with_nothing_added_in_hse06": "6 of 6", "level_of_that_hole_above_valence_edge_in_hse06_ev": {"mean": 0.92, "standard_deviation": 0.11, "sites": 6}, "cells_found_to_trap_one_electron_stably_with_nothing_added_in_hse06": "6 of 6", "level_of_that_electron_above_valence_edge_in_hse06_ev": {"mean": 4.69, "standard_deviation": 0.18, "sites": 6}}, "run_times": ["a batch of r²SCAN relaxations in our DFT code, 82 runs (110 atoms): 10 to 554 s each on 16 vCPUs (AMD EPYC).", "a batch of HSE06 relaxations in our DFT code, 32 runs (110 atoms): 39 to 1,069 s each on 16 vCPUs (AMD EPYC).", "a batch of HSE06 single points in our DFT code (110 atoms): 56 s on 16 vCPUs (Intel Xeon)."]}